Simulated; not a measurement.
{"formula": "Mg3Ag6In2", "space_group": "C2/m", "property": "relaxed structure and formation energy", "method": {"name": "r²SCAN", "program": "dft", "known_error": "On alloys and other crystals with few anions or none in our tests, it missed measured formation enthalpies by 0.05 eV per atom and volumes by 1.5% on average. Its competing phases and elements may have used any of our builds. Put on one zero, their energies agreed within 0.13 meV per atom in nine of ten, but about one magnetic run in fifty ended in another state."}, "notes": ["A learned potential took the relaxation's first steps, and DFT finished it. No distortion of lower symmetry was looked for, except any that an order of spins or orbitals brings, so the crystal may be unstable against one.", "The hull is built from a list of measured and predicted phases of these elements, in the same method. Most of those were relaxed by a learned potential and then loosely by DFT, which in a few left the potential's cell as it was.", "In our tests the cohesive energies of 22 transition metals missed by 0.4 eV per atom on average, and a compound carries its elements' errors in proportion.", "The states at the Fermi level are averaged over about 0.1 eV.", "A label such as Mg1 counts that element's sites, in the structure's order.", "The formation energy is relative to hcp Mg, fcc Ag and tetragonal In.", "Our list of phases has no other structure of this formula, so none was compared."], "values": {"formation_energy_eV_per_atom": -0.095, "energy_above_hull_meV_per_atom": 64, "cohesive_energy_eV_per_atom": 2.56, "band_gap_eV": 0.0, "states_at_fermi_level_per_eV_per_atom": 0.29, "unenhanced_sommerfeld_coefficient_mJ_per_K2_per_mol_of_atoms": 0.68, "density_g_per_cm3": 7.49, "volume_Å3_per_atom": 19.15, "magnetic_order": "none", "dimensions_of_bonding": 3, "is_polar": false, "nearest_neighbours_Å": {"Mg–Ag": 2.75, "Ag–In": 2.81}, "neighbours": {"Mg1": "8 Ag (4 at 2.75 and 4 at 2.92 Å), 2 Mg at 3.16 Å and 2 In at 3.52 Å", "Mg2": "8 Ag (2 at 2.79, 4 at 2.86 and 2 at 3.38 Å), 3 In (1 at 2.90, 1 at 3.11 and 1 at 3.20 Å) and 1 Mg at 3.16 Å [distorted cuboctahedron]", "Ag1": "4 Mg at 2.86 Å, 4 In (2 at 2.97 and 2 at 3.03 Å) and 4 Ag (2 at 2.99 and 2 at 3.35 Å)", "Ag2": "4 Mg (3 at 2.75 to 2.92 and 1 at 3.38 Å), 2 In at 2.81 and 3.09 Å and 6 Ag at 2.87 to 3.35 Å", "In": "8 Ag at 2.81 to 3.09 Å and 4 Mg at 2.90 to 3.52 Å"}, "lowest_mixture_of_other_formulas": [{"formula": "Mg3Ag7In2", "space_group": "I4/mmm", "share_of_atoms": 0.545, "formation_energy_eV_per_atom": -0.15, "structure_is_from": "Alexandria"}, {"formula": "MgAg2In", "space_group": "Fm-3m", "share_of_atoms": 0.318, "formation_energy_eV_per_atom": -0.159, "structure_is_from": "the Materials Project"}, {"formula": "Mg5Ag6In", "space_group": "Immm", "share_of_atoms": 0.136, "formation_energy_eV_per_atom": -0.198, "structure_is_from": "Alexandria"}], "energy_above_that_mixture_meV_per_atom": 64}, "structure": {"cell": {"a": 5.989, "b": 7.753, "c": 9.181, "beta": 98.85}, "sites": [["Mg", "2a", 0, 0, 0], ["Mg", "4i", 0.2077, 0, 0.3379], ["Ag", "4h", 0, 0.2527, 0.5], ["Ag", "8j", 0.1083, 0.2996, 0.8663], ["In", "4i", 0.281, 0, 0.6907]], "relaxed_in": "r²SCAN", "before_relaxation": {"source": "a calculated one from the Alexandria database", "space_group": "C2/m", "cell": {"a": 6.051, "b": 7.889, "c": 9.196, "beta": 98.69}, "sites": [["Mg", "2a", 0, 0, 0], ["Mg", "4i", 0.2095, 0, 0.3398], ["Ag", "4h", 0, 0.2518, 0.5], ["Ag", "8j", 0.1099, 0.2991, 0.8657], ["In", "4i", 0.2799, 0, 0.6923]]}}, "notes_on_the_results": {"notes": ["No lower state came from starting with parallel spins."]}, "run_times": {"relaxation_and_ground_state": ["The learned potential PET-MAD, first guess at the structure, which DFT may not use (11 atoms): 15 s on 4 vCPUs (AMD EPYC).", "r²SCAN single point, 2 runs (11 atoms): 13 s (42 k-points, spin-polarised) and 29 s (192 k-points, light settings) on 4 vCPUs (Intel Xeon).", "r²SCAN single point, 3 runs (11 atoms): from 6 s (192 k-points, spin-polarised, light settings) to 9 s (486 k-points) on 16 vCPUs (AMD EPYC), summing to 21 s.", "r²SCAN relaxation, 2 runs (11 atoms): 16 s (180 k-points, 6 steps) and 35 s (486 k-points, 5 steps) on 16 vCPUs (Intel Xeon).", "r²SCAN single point with band energies (11 atoms, 256 k-points, bands at 324 k-points): 36 s on 16 vCPUs (Intel Xeon).", "Together these used 33 vCPU-minutes."]}}